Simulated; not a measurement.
{"formula": "ZrTa2P", "space_group": "Cmcm", "property": "plasma frequency and Fermi velocity", "method": {"name": "r²SCAN", "program": "The DFT code and BoltzTraP2 26.3.1", "known_error": "In our tests on 28 metals, its plasma frequencies missed the measured ones by 13% in the median and were mostly too high, most of all in the magnets Fe and FeSn, at 1.7 and 2.6 times the measured."}, "notes": ["BoltzTraP2 interpolated the bands from 684 irreducible k-points. The sums over the Fermi surface are at 300 K, without spin–orbit coupling. The plasma frequency is Drude's, unscreened. All electrons are taken to have one mean free path λ, which isn't calculated. Correlations that make electrons heavier are left out."], "values": {"plasma_frequency_eV": 3.93, "rms_fermi_velocity_1e5_m_per_s": 5.07, "resistivity_times_mean_free_path_1e-16_ohm_m2": 17.0, "lowest_plasma_frequency_eV": 3.72, "highest_plasma_frequency_eV": 4.13, "resistivity_times_mean_free_path_along_best_axis_1e-16_ohm_m2": 16.4, "resistivity_times_mean_free_path_along_worst_axis_1e-16_ohm_m2": 17.8}, "structure": {"cell": {"a": 3.531, "b": 9.943, "c": 7.958}, "sites": [["Zr", "4c", 0, 0.0425, 0.25], ["Ta", "8f", 0, 0.3516, 0.0536], ["P", "4c", 0, 0.7556, 0.25]], "relaxed_in": "r²SCAN", "starting_structure": "a calculated one from the Alexandria database"}, "ground_state": {"method": "r²SCAN", "program": "dft", "energy_above_hull_meV_per_atom": 33, "magnetic_order": "none"}, "notes_on_the_results": {"notes": ["The plasma frequency is 4.13 eV along c, 3.92 along a and 3.72 along b, with a root mean square of 3.93. On their own k-mesh, these sums have 0.40 states per eV and atom at the Fermi level.", "The resistivity times λ is 16.4 × 10⁻¹⁶ Ω m² along a, 16.9 along c and 17.8 along b, with a harmonic mean of 17.0."]}, "run_times": {"this_property": ["r²SCAN single point with band energies (8 atoms, 324 k-points, bands at 120 k-points): 18 s on 4 vCPUs (AMD EPYC).", "r²SCAN single point with band energies, 4 runs (8 atoms, 324 k-points): from 11 s (bands at 264 k-points) to 15 s (bands at 320 k-points) on 16 vCPUs (AMD EPYC), summing to 54 s.", "BoltzTraP2, band interpolation and Boltzmann transport, 3 runs (8 atoms, 6 bands): from 4 s (264 irreducible k-points) to 5 s (684 irreducible k-points) on 4 vCPUs (AMD EPYC), summing to 14 s.", "Together these used 17 vCPU-minutes."]}}